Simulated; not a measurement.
{"formula": "WO(PO4)", "space_group": "Pna2_1", "property": "electronic permittivity and Born charges", "method": {"name": "HSE06 perturbation theory, with the ions held, on the structure from r²SCAN+U (U = 3 eV on W), in its magnetic order", "program": "dft", "known_error": "In our tests of HSE06 on 15 magnetic insulators, beside four in which it gave no value or didn't finish, the electronic permittivity was typically 6% from the measured one, and no crystal's mean error was much over 10%, except in two compounds of Eu, whose values were 20 and 51% too high, but no tested crystal had a moment on a 4d or 5d metal."}, "notes": ["The indices and the reflectance, at normal incidence, hold well below the gap and above the vibrations, and the polarisability is by Clausius and Mossotti's relation. A single permittivity is a mean over directions, and the single index and the reflectance follow from the mean electronic permittivity. The principal indices are listed lowest first, and the birefringence is their spread.", "Tensors have x along a and y in the plane of a and b, and a Born tensor is that of the atom at its site's listed position, with a row for each direction of the field. An element's sites are numbered in the structure's order.", "The structure's stability wasn't tested in HSE06.", "The values leave out spin–orbit coupling.", "The remaining notes are on the crystal's structure and ground state.", "A real form can lie above another if it is made at high pressure or temperature. DFT can also misrank two forms, as r²SCAN puts rutile above anatase, and hcp Co above bcc.", "The gap in r²SCAN+U may be too narrow, but a U on Mo or W can also open a gap in a crystal that is really a metal.", "The magnetic orders were compared without spin–orbit coupling, which is strong on W, and can change which is lowest.", "r²SCAN+U can choose the wrong magnetic order, or give one to a crystal that really has none.", "A U can give moments to a compound with one d electron that really has none, as it does the metal SrVO₃, and VO₂, whose ions really pair."], "caution": "Some of these results are doubtful; see the notes after them.", "values": {"electronic_permittivity": 4.29, "refractive_index": 2.07, "principal_refractive_indices": [1.887, 2.049, 2.263], "birefringence": 0.375, "reflectance_below_the_gap": 0.122, "electronic_polarisability_Å3_per_formula_unit": 12.2, "electronic_permittivity_tensor": [[3.56, 0, 0], [0, 4.2, 0], [0, 0, 5.12]], "born_charges_e": [{"site": "W", "mean": 5.95, "tensor": [[5.69, -0.16, 0.19], [-0.69, 6.03, 0.33], [0.63, 1.28, 6.14]]}, {"site": "P", "mean": 5.56, "tensor": [[5.49, 0.65, 0.32], [-0.05, 5.89, 0.51], [-0.27, -0.56, 5.29]]}, {"site": "O1", "mean": -1.57, "tensor": [[-1.03, -0.46, 0.26], [-0.41, -1.58, 0.46], [0.81, 1.29, -2.11]]}, {"site": "O2", "mean": -2.25, "tensor": [[-2.33, 1.18, 0.05], [2.44, -3.53, -0.08], [-0.11, 0.29, -0.9]]}, {"site": "O3", "mean": -2.64, "tensor": [[-1.49, -0.92, 1.05], [-0.72, -2.59, 1.85], [1.05, 2.01, -3.82]]}, {"site": "O4", "mean": -2.7, "tensor": [[-1.68, -0.95, -1.04], [-0.71, -2.77, -1.85], [-0.97, -1.9, -3.65]]}, {"site": "O5", "mean": -2.35, "tensor": [[-4.64, 1.52, 0.09], [0.88, -1.45, -0.17], [-0.28, 0.07, -0.94]]}]}, "structure": {"cell": {"a": 11.301, "b": 6.602, "c": 5.256}, "sites": [["W", "4a", 0.0614, 0.1677, 0], ["P", "4a", 0.1558, 0.47, 0.4925], ["O", "4a", 0.0073, 0.0212, 0.3052], ["O", "4a", 0.0868, 0.667, 0.5157], ["O", "4a", 0.119, 0.3219, 0.7007], ["O", "4a", 0.1328, 0.3709, 0.2321], ["O", "4a", 0.213, 0.0133, 1.0199]], "relaxed_in": "r²SCAN+U (U = 3 eV on W)", "starting_structure": "a measured one from the Crystallography Open Database"}, "ground_state": {"method": "r²SCAN+U", "program": "dft", "energy_above_hull_meV_per_atom": 6, "magnetic_order": "ferromagnetic"}, "notes_on_the_results": {"notes": ["Where the gap without exact exchange is narrow or closed, as it is here, HSE06's electronic permittivity can be far off.", "The remaining notes are on the crystal's structure and ground state.", "The crystal lies 6 meV per atom above another structure of this formula, one from the Materials Project in space group P2_12_12_1."]}, "run_times": {"this_property": ["HSE06 single point (28 atoms, 24 k-points, spin-polarised): 7.6 min on 16 vCPUs (AMD EPYC).", "HSE06 DFPT permittivity and Born charges with their ground state (28 atoms, 24 k-points, spin-polarised): 66 min on 32 vCPUs (AMD EPYC).", "Together these used 37 vCPU-hours."]}}